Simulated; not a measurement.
{"formula": "ZrF4", "space_group": "P2_1/c", "property": "large polarons", "method": {"name": "r²SCAN, by Fröhlich's model and Feynman's solution of it, from the band masses, the Born charges and the vibrations at Γ", "program": "dft", "known_error": "In our tests on six simple semiconductors and halides, the electrons' coupling lay within 20% of the value that follows from measurements in five (listed by Devreese, arXiv:cond-mat/0004497) and was half of it in CuCl (whose measured phonon we took from memory), and holes, edges of d or f bands and compounds of Pb, Bi or Po weren't tested."}, "notes": ["Masses are in electron masses, at the polar phonons' energy from each band edge, and α is the Fröhlich coupling. The model leaves out short-range forces, which can trap a carrier whatever its α.", "Here k is in the reciprocal vectors of the cell that is given.", "The remaining notes are on the crystal's structure and ground state.", "The measured crystal that matches it was made under high pressure, and may be only metastable at normal pressure.", "The gap of a halide in r²SCAN is typically 25 to 35% too narrow, by our tests."], "structure": {"cell": {"a": 5.589, "b": 5.602, "c": 7.981, "beta": 105.93}, "sites": [["Zr", "4e", 0.2117, 0.1667, 0.1698], ["F", "4e", 0.0052, 0.0398, 0.7086], ["F", "4e", 0.1413, 0.6579, 0.5214], ["F", "4e", 0.3132, 0.2407, 0.4522], ["F", "4e", 0.4826, 0.0422, 0.7348]], "relaxed_in": "r²SCAN", "starting_structure": "a measured one from the Crystallography Open Database"}, "values": {"electron_frohlich_coupling": 6.7, "electron_polaron_binding_meV": null, "electron_polaron_mass_m_e": null, "hole_frohlich_coupling": null, "hole_polaron_binding_meV": null, "hole_polaron_mass_m_e": null, "mean_longitudinal_polar_phonon_meV": 67}, "ground_state": {"method": "r²SCAN", "program": "dft", "energy_above_hull_meV_per_atom": 0, "magnetic_order": "none"}, "notes_on_the_results": {"notes": ["ε∞ is 2.71 and ε₀ is 10.3, and 1/ε∞ − 1/ε₀, as a mean over directions, is 0.271. The longitudinal polar modes that screen most lie between 39 and 82 meV.", "Electrons, at Γ: the conductivity mass is 2.8, and α uses ⟨√m⟩² = 2.9. Summed over the polar modes, α is 6.70, and with a mean phonon of 67 meV the length √(ħ/2mω) is 4.4 Å. The polaron is bound by 514 meV, and its mass is 41. The polaron's binding and mass count as no value, since so strongly coupled a carrier may well trap itself and hop, which a large polaron's model doesn't describe.", "Holes, at a point near k = (0.24, 0.28, 0.07): their bands are flat in some direction, so they have no mass, and the model doesn't apply."]}, "run_times": {"this_property": ["r²SCAN DFPT Γ-point phonons, permittivity and Born charges with their ground state (20 atoms, 40 k-points): 6.3 min on 16 vCPUs (AMD EPYC).", "r²SCAN single point with band energies, 2 runs (20 atoms, 40 k-points): 10 s (bands at 105 k-points) and 28 s (bands at 393 k-points) on 16 vCPUs (AMD EPYC).", "r²SCAN single point with band energies, 3 runs (20 atoms, 40 k-points): from 10 s (bands at 1 k-point) to 13 s (bands at 5 k-points) on 4 vCPUs (AMD EPYC), summing to 33 s.", "Together these used 1.9 vCPU-hours."]}}